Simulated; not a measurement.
{"formula": "SrPd4Si4", "space_group": "P4_2/nmc", "property": "orbital make-up of the electronic states", "method": {"name": "r²SCAN, with Löwdin's projections of the states", "program": "our DFT code", "known_error": "In our tests on 61 crystals, our DFT code and VASP agreed within 0.05 eV on a centre and 1 point on a share nine times in ten, but another choice of orbitals often changes a share by 10 to 60% of itself, and typically moves a centre by 0.1 eV, or by 0.3 for an early metal's d and 0.7 for a metal's p."}, "notes": ["Our DFT code projects the states on free atoms' orbitals, made orthogonal by Löwdin's method, and our own script averages over energy, so counts and shares are approximate.", "A shell's centre is the mean energy of the middle 80% of its filled states, over all its element's atoms, and its marks are the means around their 10% and 90% points. Its count includes its share of the bonds, so a formally empty shell has one too.", "Energies are from the Fermi level, and states are counted down to −12 eV, or −17 for Si 3p. A shell may have gaps between its marks, so its centre is a mean and needn't be a level. Weight in a distant band can pull a mark far out, and the centre too.", "Densities of states are of both spins, and are converged to about 5%, except beside narrow peaks and in dips. Those at the Fermi level are averaged over about 0.1 eV, so beside a steep edge they take in its tail.", "The rest of the states lies in shells that aren't named, such as most elements' outer s, or in no orbital, as between the atoms. Most metals' empty p shells aren't projected on, so their neighbours' counts and shares take in part of that weight.", "The empty d shell of Sr is projected on for the shares, and not for the counts.", "The d shell of Sr is wide enough to take in part of the neighbours' states, so its weight at the Fermi level can be too high.", "The remaining notes are on the crystal's structure and ground state.", "Another structure of this formula, one from Alexandria in space group I4/m, lies 35 meV per atom below the crystal."], "values": {"filled_shells": {"Pd 4d": {"electrons_per_atom": 9.3, "centre_eV": -4.17, "lower_mark_eV": -6.1, "upper_mark_eV": -2.2}, "Si 3p": {"electrons_per_atom": 3.0, "centre_eV": -4.04, "lower_mark_eV": -7.5, "upper_mark_eV": -0.8}}, "states_at_the_fermi_level_per_eV_per_atom": 0.3, "mean_states_per_eV_per_atom_in_ranges_from_the_fermi_level": {"−1.5 to 0 eV": 0.4, "−0.3 to 0 eV": 0.25, "0 to 0.3 eV": 0.33, "0 to 1.5 eV": 0.33}, "shares_at_the_fermi_level_percent": {"Si 3p": 45, "Pd 4d": 30, "Sr 4d": 11, "the rest": 14}, "states_at_the_fermi_level_per_eV_per_atom_of_its_element": {"Sr 4d": 0.3, "Pd 4d": 0.2, "Si 3p": 0.31}}, "structure": {"origin_choice": 2, "cell": {"a": 6.018, "c": 8.38}, "sites": [["Sr", "2a", 0.75, 0.25, 0.75], ["Pd", "8g", 0.25, 0.0137, 0.6256], ["Si", "8g", 0.25, 0.056, 0.9186]], "relaxed_in": "r²SCAN", "starting_structure": "a calculated one from the Alexandria database"}, "ground_state": {"method": "r²SCAN", "program": "our DFT code", "energy_above_hull_meV_per_atom": 49, "magnetic_order": "none"}, "notes_on_the_results": {"notes": ["Within 1.5 eV of the Fermi level the density of states, per eV and atom and averaged over about 0.1 eV, is highest (0.54) at −1.10 eV. Within 1.5 eV of the Fermi level it is lowest (0.21) at +0.65 eV."]}, "run_times": {"this_property": ["Our DFT code, r²SCAN single point with density of states, 2 runs (18 atoms, 180 k-points, 968-point k-mesh for the density of states): 44 to 60 s each on 16 vCPUs (Intel Xeon).", "Of these, the runs added for the analysis of the shells (methods run: r²SCAN) used 12 vCPU-minutes.", "Of these, the runs added for the analysis of the Fermi level (methods run: r²SCAN) used 16 vCPU-minutes.", "A calculation may also rest on runs that weren't added for it."]}}